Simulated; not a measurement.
{"formula": "YInSn2", "space_group": "I4/mmm", "property": "relaxed structure and formation energy", "method": {"name": "r²SCAN", "program": "dft", "known_error": "On alloys and other crystals with few anions or none in our tests, it missed measured formation enthalpies by 0.05 eV per atom and volumes by 1.5% on average. Its competing phases and elements may have used any of our builds. Put on one zero, their energies agreed within 0.13 meV per atom in nine of ten, but about one magnetic run in fifty ended in another state."}, "notes": ["A learned potential took the relaxation's first steps, and DFT finished it. No distortion of lower symmetry was looked for, except any that an order of spins or orbitals brings, so the crystal may be unstable against one.", "The values with spin–orbit coupling rest on a further run, with no atom moved. All the others leave it out.", "The hull is built from a list of measured and predicted phases of these elements, in the same method. Most of those were relaxed by a learned potential and then loosely by DFT, which in a few left the potential's cell as it was.", "In our tests the cohesive energies of 22 transition metals missed by 0.4 eV per atom on average, and a compound carries its elements' errors in proportion.", "The states at the Fermi level are averaged over about 0.1 eV.", "The formation energy is relative to hcp Y (ferromagnetic in r²SCAN, unlike the real metal; the moments lower that metal by about 40 meV per Y atom), tetragonal In and grey Sn.", "r²SCAN puts grey tin, the reference for Sn, about 0.1 eV per atom too far below white tin, the metal (against the real difference in Mehl et al., arXiv:2010.07168). So a metal's formation energy can be about 0.1 eV too high for each Sn atom, as our fit to measured intermetallics also finds, with a wide scatter. That changes its energy above the hull only where elemental Sn is a competing phase."], "values": {"formation_energy_eV_per_atom": -0.445, "energy_above_hull_meV_per_atom": 51, "cohesive_energy_eV_per_atom": 3.7, "band_gap_eV": 0.0, "states_at_fermi_level_per_eV_per_atom": 0.37, "unenhanced_sommerfeld_coefficient_mJ_per_K2_per_mol_of_atoms": 0.86, "density_g_per_cm3": 7.2, "volume_Å3_per_atom": 25.42, "magnetic_order": "none", "formation_energy_with_spin_orbit_eV_per_atom": -0.445, "band_gap_with_spin_orbit_eV": 0.0, "states_at_fermi_level_with_spin_orbit_per_eV_per_atom": 0.36, "dimensions_of_bonding": 3, "is_polar": false, "nearest_neighbours_Å": {"Sn–Sn": 3.22, "Y–In": 3.22}, "neighbours": {"Y": "4 In at 3.22 Å and 8 Sn at 3.35 Å [cuboctahedron]", "In": "4 Y at 3.22 Å and 8 Sn at 3.35 Å [cuboctahedron]", "Sn": "4 Sn at 3.22 Å, 4 Y at 3.35 Å and 4 In at 3.35 Å"}, "lowest_mixture_of_other_formulas": [{"formula": "Y2Sn5", "space_group": "Pmmn", "share_of_atoms": 0.583, "formation_energy_eV_per_atom": -0.549, "structure_is_by_analogy": true}, {"formula": "YIn3", "space_group": "Pm-3m", "share_of_atoms": 0.333, "formation_energy_eV_per_atom": -0.528, "structure_is_from": "the Materials Project"}, {"formula": "Sn", "share_of_atoms": 0.083}], "energy_above_that_mixture_meV_per_atom": 51}, "structure": {"cell": {"a": 4.547, "c": 9.834}, "sites": [["Y", "2a", 0, 0, 0], ["In", "2b", 0, 0, 0.5], ["Sn", "4d", 0, 0.5, 0.25]], "relaxed_in": "r²SCAN", "before_relaxation": {"source": "a calculated one from the Alexandria database", "space_group": "I4/mmm", "cell": {"a": 4.561, "c": 9.916}, "sites": [["Y", "2a", 0, 0, 0], ["In", "2b", 0, 0, 0.5], ["Sn", "4d", 0, 0.5, 0.25]]}}, "notes_on_the_results": {"notes": ["Another structure of this formula, one from Alexandria in space group P4/mmm, lies 14 meV per atom below the crystal. That structure has a formation energy of −0.459 eV per atom and 25.4 Å³ per atom, and is listed with 4 atoms in its primitive cell. On its own mesh of k-points, that structure's gap is zero in r²SCAN.", "No lower state came from starting with parallel or opposed spins."]}, "run_times": {"relaxation_and_ground_state": ["The learned potential PET-MAD, first guess at the structure, which DFT may not use (4 atoms): 12 s on 4 vCPUs (AMD EPYC).", "r²SCAN single point, 9 runs: from 3 s (4 atoms, 400 k-points, light settings) to 14 s (8 atoms, 216 k-points, spin-polarised, light settings) on 4 vCPUs (AMD EPYC), summing to 68 s.", "r²SCAN single point (8 atoms, 256 k-points, spin-polarised, light settings): 9 s on 16 vCPUs (AMD EPYC).", "r²SCAN relaxation (4 atoms, 400 k-points, 4 steps): 12 s on 4 vCPUs (AMD EPYC).", "r²SCAN relaxation (4 atoms, 2,025 k-points, 5 steps): 7 s on 16 vCPUs (AMD EPYC).", "r²SCAN single point with band energies (4 atoms, 432 k-points, bands at 199 k-points): 10 s on 4 vCPUs (AMD EPYC).", "r²SCAN single point with density of states (4 atoms, 1,728 k-points): 14 s on 4 vCPUs (AMD EPYC).", "r²SCAN+SOC single point with density of states (4 atoms, 1,728 k-points): 8 s on 16 vCPUs (AMD EPYC).", "Together these used 14 vCPU-minutes."]}}